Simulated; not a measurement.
{"formula": "Y2Se3", "space_group": "Fddd", "property": "band gap under pressure", "method": {"name": "r²SCAN+rVV10, from cells of slightly less and more volume with the shape and atoms relaxed, at 0 K", "program": "dft", "known_error": "In our tests of r²SCAN on nine mostly stiff crystals without moments, the gap's dE/d ln V was on average 1.0 eV from the measured one and its dE/dP 7 meV per GPa, though a soft crystal's error per GPa can be many times that."}, "notes": ["The remaining notes are on the crystal's structure and ground state.", "The gap in r²SCAN+rVV10 is typically 20 to 30% too narrow, by our tests."], "values": {"gap_slope_with_pressure_meV_per_GPa": -78.7, "gap_slope_with_log_volume_eV": 3.6, "least_direct_gap_slope_with_log_volume_eV": 3.85, "hydrostatic_bulk_modulus_GPa": 45.7}, "structure": {"origin_choice": 2, "cell": {"a": 8.176, "b": 11.46, "c": 24.404}, "sites": [["Y", "16g", 0.125, 0.125, 0.0409], ["Y", "16g", 0.125, 0.125, 0.3779], ["Se", "16e", 0.368, 0.125, 0.125], ["Se", "32h", 0.1178, 0.3729, 0.2063]], "relaxed_in": "r²SCAN+rVV10", "starting_structure": "a calculated one from the Materials Project"}, "ground_state": {"method": "r²SCAN+rVV10", "program": "dft", "energy_above_hull_meV_per_atom": 0, "band_gap_eV": 1.64, "magnetic_order": "none"}, "notes_on_the_results": {"notes": ["With 2% less and more volume (steps of 0.02 in ln V), and the shape and atoms relaxed, the pressure changes by +0.95 and −0.88 GPa, which is a bulk modulus of 45.7 GPa. Each 1% of volume changes a by 0.40%, b by 0.33% and c by 0.28%.", "The r²SCAN+rVV10 gap changes by −74 meV when squeezed and by +70 meV when stretched, so dE/d ln V is 3.60 eV and dE/dP is −78.7 meV per GPa.", "The least direct gap changes by −80 meV when squeezed and by +74 meV when stretched, so its dE/d ln V is 3.85 eV and its dE/dP is −84.1 meV per GPa."]}, "run_times": {"this_property": ["r²SCAN+rVV10 relaxation in a fixed cell, 6 runs (20 atoms, 96 k-points): from 18 s (1 step) to 39 s (4 steps) on 16 vCPUs (AMD EPYC), summing to 3.0 min.", "r²SCAN+rVV10 single point with band energies, 3 runs (20 atoms, 25 k-points): from 10 s (bands at 17 k-points) to 17 s (bands at 22 k-points) on 16 vCPUs (AMD EPYC), summing to 38 s.", "Together these used 58 vCPU-minutes."]}}